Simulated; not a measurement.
{"formula": "Li2TcO4", "space_group": "I-42d", "property": "magnetic ground state among collinear orders", "method": {"name": "r²SCAN", "program": "dft", "known_error": "On insulators without a U in our tests, it told rightly whether a magnet has a net moment or is an antiferromagnet in 124 of 135, missed measured ordered moments by 0.4 μB on average, and gave an order to 9 of 22 that really have none. Its competing phases and elements may have used any of our builds. Put on one zero, their energies agreed within 0.13 meV per atom in nine of ten, but about one magnetic run in fifty ended in another state."}, "notes": ["The moments are spins alone, and a site's is that within a sphere whose radius is about 0.4 of its atom's shortest bond. That holds only a third to three quarters of a 4d or 5d ion's spin."], "caution": "Some of these results are doubtful; see the notes after them.", "values": {"magnetic_order": "ferromagnetic", "kind_of_order_is_decided_in_this_method": false, "net_moment_μB_per_formula_unit": 1.0, "magnetisation_T": 0.14, "site_moments_μB": {"Tc": 0.41, "O": 0.06}, "list_of_orders": [{"order": "parallel spins", "energy_meV_per_magnetic_atom": 0}, {"order": "spins opposed in 1/4 of the Tc–Tc pairs at 3.93 Å and none at 7.13 Å", "energy_meV_per_magnetic_atom": 0.8}, {"order": "spins opposed in 1/4 of the Tc–Tc pairs at 3.93 Å and half at 7.13 Å", "energy_meV_per_magnetic_atom": 0.8}, {"order": "spins opposed in half of the Tc–Tc pairs at 3.93 Å and all at 7.13 Å", "energy_meV_per_magnetic_atom": 2.0}, {"order": "spins opposed in all of the Tc–Tc pairs at 3.93 Å and none at 7.13 Å", "energy_meV_per_magnetic_atom": 3.0}]}, "structure": {"cell": {"a": 7.13, "c": 6.662}, "sites": [["Li", "8d", 0.3755, 0.25, 0.125], ["Tc", "4a", 0, 0, 0], ["O", "16e", 0.0271, 0.7127, 0.3834]], "relaxed_in": "r²SCAN", "starting_structure": "a calculated one from the Open Quantum Materials Database"}, "ground_state": {"method": "r²SCAN", "program": "dft", "energy_above_hull_meV_per_atom": 53}, "notes_on_the_results": {"notes": ["By their coarse meshes of k-points, the list's energies can be several meV off.", "The magnetic order is undecided, since the lowest states are too close to rank with confidence. One of them has opposed spins and no net moment, and the values are for another.", "This is the lowest state found from eight collinear starts. The list's distances and energies, per Tc, are from rougher runs with fewer k-points, on the structure relaxed from parallel spins. With the full k-points, and relaxed only where that promised a gain, the best other state (spins opposed in 1/4 of the pairs at 3.93 Å and half at 7.13 Å) lies 0.8 meV per Tc higher. The gap depends on the order: in r²SCAN and on the same k-points, another state, with opposed spins and no net moment, has a gap that is 0.19 eV wider. The list leaves out further states, from +2.4 up.", "Without a U, the gap in r²SCAN of a compound with moments on an open d shell can be several times too narrow."]}}